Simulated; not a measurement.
{"material": "La₅Si₃ on Ga₂AsSb(001)", "family": "metallic compounds on III–V and II–VI semiconductors", "design": {"semiconductor": "Ga2AsSb", "face": "(001)", "contact": "La5Si3"}, "name": "La₅Si₃ on Ga₂AsSb(001)", "semiconductor": "Ga2AsSb", "semiconductor_face": "(001)", "contact": "La5Si3", "contact_structure": "relaxed from COD 1531377", "contact_space_group": "I4/mcm", "spin": "none, so any magnetic order is left out", "terminating_element": null, "segregated_element": null, "method": "Periodic cells of alternating semiconductor and contact, each with two interfaces and its own orientation of the contact, which takes the strain. The learned potential PET-MAD chose each cell's endings and arrangement. Our DFT code then relaxed all but the semiconductor's middle in r²SCAN (with that build's own PAW datasets, at 480 eV). That build's own runs of the bulk crystals set its energies and levels against tables of the crystals' lattices, energies of formation and HSE06 band edges. Those tables and the comparison with measurements were made beforehand, with older builds of our DFT code. A barrier joins r²SCAN's Fermi level to the bulk's HSE06 band edges through the electrostatic potential in that middle, with spin–orbit coupling in the valence edge. It and the interface energy are means of the cell's two interfaces. The interface energy is against the bulk semiconductor and the strained contact, whose strain energy is the learned potential's, at the chemical potentials given, which are in the middle of any range that is left free, and against the pure element for any added atoms. That with no reservoir has each cell at the potentials that favour it least, of those that the two crystals allow with the difference between the two mixed elements held as given. A relaxation has settled once its forces are under 0.12 eV/Å and the next step promises under 0.03 eV, or once they are under 0.35 eV/Å and two steps have gained under 0.03 eV.", "check_against_measurements": {"summary": "This method failed its comparison with measurements on such contacts. Against 47 published barriers of cleanly laid contacts on III–V crystals, nearly all pure metals and two on an antimony-covered face, it was 0.30 eV off (root mean square), and 0.19 eV too low on average. The difference between two contacts on one crystal was 0.22 eV off, which is worse than the 0.17 eV of predicting none, though the difference between two semiconductors under one metal did beat that. These compounds, the ordered alloys and interface energies are unchecked. So these values are this method's, and aren't known to be a real contact's.", "properties": {}}, "notes": ["arsenic's chemical potential is against its layers as r²SCAN relaxed them, which lie much further apart than in grey arsenic", "every interface is clean and at 0 K; the search lets the outer 3 to 4 Å of each crystal mix, which for a reactive metal can take up most or all of the contact, as that may be only 11 Å thick", "the search is short and can miss the lowest arrangement, and the barriers have no image lowering or band bending", "the k-mesh is shifted to leave out the zone's centre, so states at a band's very edge aren't sampled; a negative barrier means that the Fermi level lies in the band, and its size is rough", "VASP supplied the band edges' small steps from the k-mesh to the true extrema, and the spin–orbit shift", "the two mixed elements' chemical potentials differ as the energies of formation of GaAs and GaSb do, or as nearly as the contact allows", "Ga₂AsSb is an ordered crystal, which stands for the alloy with equal parts", "a parent compound's calculated gap is 0.2 to 0.4 eV too narrow, so this crystal's is probably narrower than the real alloy's"], "caution": "Some of these results are doubtful; see the notes after them.", "electron_barrier_eV": -0.09, "hole_barrier_eV": 0.5, "hse06_band_gap_eV": 0.41, "interface_energy_J_per_m2": -1.56, "interface_energy_with_no_reservoir_J_per_m2": -1.14, "values_are": "means over the cells", "cells_without_a_result": 0, "barrier_standard_error_eV": 0.13, "barrier_standard_error_is": "from the difference between a cell's two interfaces", "chemical_potentials_against_the_elements_eV": {"Ga": -0.2, "As": -0.63, "Sb": -0.2, "La": -0.54, "Si": -0.9}, "cells": [{"contact_face": "(001)", "contact_strains_percent": [3.6, 3.6], "area_angstrom2": 69.7, "formula": "As21Ga32La28Sb16Si14", "electron_barrier_eV": -0.11, "hole_barrier_eV": 0.53, "interface_energy_J_per_m2": -1.6, "rough_electron_barriers_at_the_semiconductors_upper_and_lower_faces_from_the_field_in_its_middle_eV": [-0.21, -0.02], "k_mesh": [4, 4, 1], "largest_force_eV_per_angstrom": 0.047, "relaxation_settled": true, "thickest_mixed_layer_angstrom": 4.5, "contact_atoms": 42, "contact_atoms_over_3.6_angstrom_from_the_semiconductors": 19, "structure_from_the_learned_potential": {"lattice_angstrom": [[8.351, -0.0, 0.0], [0.0, 8.351, 0.0], [0.423, 0.86, 42.656]], "species": ["La", "La", "As", "La", "La", "Si", "Si", "As", "As", "As", "La", "La", "As", "La", "La", "Ga", "Ga", "Ga", "Ga", "Sb", "Sb", "Sb", "Sb", "Ga", "Ga", "Ga", "Ga", "As", "As", "As", "As", "Ga", "Ga", "Ga", "Ga", "Sb", "Sb", "Sb", "Sb", "Ga", "Ga", "Ga", "Ga", "As", "As", "As", "As", "Ga", "Ga", "Ga", "Ga", "Sb", "Sb", "Sb", "Sb", "Ga", "Ga", "Ga", "Ga", "As", "As", "As", "As", "Ga", "Ga", "Ga", "Ga", "Sb", "Sb", "Sb", "Sb", "Ga", "Ga", "Ga", "Ga", "La", "La", "La", "La", "As", "As", "As", "As", "Si", "Si", "La", "La", "La", "La", "La", "La", "Si", "Si", "Si", "Si", "La", "La", "La", "La", "Si", "Si", "La", "La", "La", "La", "La", "La", "Si", "Si", "Si", "Si"], "cartesian_positions_angstrom": [[0.16, 2.007, -17.546], [4.379, 0.976, -17.572], [-0.052, 5.011, -18.149], [5.563, 4.876, -17.01], [1.805, 6.617, -16.827], [2.838, 3.397, -16.492], [6.86, 7.969, -16.457], [6.397, 1.814, -15.395], [2.244, 1.282, -15.36], [2.123, 5.725, -13.835], [0.116, 3.438, -13.627], [4.385, 7.75, -13.917], [6.285, 5.421, -13.778], [8.316, 7.882, -13.746], [4.123, 3.345, -13.623], [2.118, 1.371, -11.994], [6.233, 1.314, -11.991], [2.15, 7.072, -11.668], [6.274, 6.876, -11.602], [8.336, 1.996, -10.422], [4.184, 1.991, -10.359], [0.068, 6.273, -10.237], [4.167, 6.262, -10.194], [8.35, 4.083, -8.714], [8.354, 0.011, -8.641], [4.174, 4.075, -8.682], [4.182, 8.352, -8.61], [6.275, 8.378, -7.266], [6.269, 4.174, -7.315], [2.085, 0.025, -7.265], [2.08, 4.158, -7.313], [6.265, 6.277, -5.91], [6.265, 2.103, -5.896], [2.086, 6.27, -5.914], [2.086, 2.095, -5.892], [8.351, 6.264, -4.326], [0.0, 2.088, -4.326], [4.176, 6.264, -4.326], [4.176, 2.088, -4.326], [0.0, 0.0, -2.748], [0.0, 4.176, -2.748], [4.176, -0.0, -2.748], [4.176, 4.176, -2.748], [6.264, 8.351, -1.374], [6.264, 4.176, -1.374], [2.088, -0.0, -1.374], [2.088, 4.176, -1.374], [6.264, 6.264, -0.0], [6.264, 2.088, -0.0], [2.088, 6.264, -0.0], [2.088, 2.088, -0.0], [8.351, 6.264, 1.579], [0.0, 2.088, 1.579], [4.176, 6.264, 1.579], [4.176, 2.088, 1.579], [0.0, 0.0, 3.158], [0.0, 4.176, 3.158], [4.176, -0.0, 3.158], [4.176, 4.176, 3.158], [6.264, 8.351, 4.531], [6.264, 4.176, 4.531], [2.088, -0.0, 4.531], [2.088, 4.176, 4.531], [6.302, 6.294, 5.91], [6.27, 2.064, 5.89], [2.127, 6.236, 5.91], [2.096, 2.114, 5.891], [4.182, 2.166, 7.533], [8.356, 1.987, 7.532], [8.402, 6.388, 7.576], [4.226, 6.122, 7.576], [0.934, 0.048, 9.251], [5.096, 4.104, 9.254], [3.618, 8.336, 8.871], [7.782, 4.171, 8.862], [2.87, 2.273, 10.778], [7.051, 1.89, 10.783], [6.94, 6.433, 10.703], [2.776, 6.078, 10.716], [8.88, 4.141, 11.271], [4.705, 0.032, 11.29], [0.873, 8.129, 12.086], [5.067, 4.383, 12.096], [3.122, 4.16, 13.483], [7.291, -0.009, 13.49], [0.412, 5.681, 14.156], [4.586, 6.826, 14.166], [1.519, 1.551, 14.414], [5.7, 2.604, 14.411], [3.058, 4.218, 16.558], [7.236, -0.061, 16.564], [8.166, 3.296, 16.37], [2.14, 7.386, 16.306], [4.0, 0.88, 16.341], [6.351, 5.092, 16.334], [0.379, 5.638, 18.419], [5.789, 2.715, 18.388], [4.544, 6.865, 18.304], [1.616, 1.433, 18.313], [3.08, 4.173, 19.758], [7.252, -0.019, 19.767], [4.537, 1.473, 21.082], [5.595, 5.757, 21.042], [1.673, 6.955, 21.261], [0.473, 2.521, 21.015], [7.363, -0.092, 23.102], [3.007, 4.448, 23.107], [4.144, 7.542, 23.269], [6.311, 3.281, 22.871], [8.043, 4.924, 22.493], [2.286, 1.041, 23.161]]}, "structure_relaxed_in_r2scan": {"lattice_angstrom": [[8.351, 0.0, 0.0], [0.0, 8.351, 0.0], [0.436, 0.755, 42.887]], "species": ["La", "La", "As", "La", "La", "Si", "Si", "As", "As", "As", "La", "La", "As", "La", "La", "Ga", "Ga", "Ga", "Ga", "Sb", "Sb", "Sb", "Sb", "Ga", "Ga", "Ga", "Ga", "As", "As", "As", "As", "Ga", "Ga", "Ga", "Ga", "Sb", "Sb", "Sb", "Sb", "Ga", "Ga", "Ga", "Ga", "As", "As", "As", "As", "Ga", "Ga", "Ga", "Ga", "Sb", "Sb", "Sb", "Sb", "Ga", "Ga", "Ga", "Ga", "As", "As", "As", "As", "Ga", "Ga", "Ga", "Ga", "Sb", "Sb", "Sb", "Sb", "Ga", "Ga", "Ga", "Ga", "La", "La", "La", "La", "As", "As", "As", "As", "Si", "Si", "La", "La", "La", "La", "La", "La", "Si", "Si", "Si", "Si", "La", "La", "La", "La", "Si", "Si", "La", "La", "La", "La", "La", "La", "Si", "Si", "Si", "Si"], "cartesian_positions_angstrom": [[0.172, 2.069, -17.659], [4.396, 1.088, -17.705], [-0.089, 5.09, -18.283], [5.528, 4.948, -17.072], [1.786, 6.703, -16.907], [2.814, 3.508, -16.563], [6.863, 8.013, -16.541], [6.406, 1.894, -15.509], [2.261, 1.288, -15.457], [2.156, 5.822, -13.896], [0.158, 3.508, -13.757], [4.425, 7.909, -14.014], [6.324, 5.527, -13.858], [8.328, 8.018, -13.855], [4.125, 3.415, -13.75], [2.102, 1.501, -11.922], [6.222, 1.374, -11.935], [2.153, 7.144, -11.682], [6.27, 6.885, -11.641], [8.321, 1.951, -10.327], [4.173, 1.952, -10.281], [0.071, 6.255, -10.278], [4.162, 6.241, -10.232], [8.349, 4.086, -8.741], [8.347, -0.059, -8.615], [4.168, 4.078, -8.708], [4.191, 8.29, -8.592], [6.273, 8.329, -7.238], [6.266, 4.152, -7.33], [2.088, -0.028, -7.253], [2.078, 4.128, -7.322], [6.266, 6.231, -5.907], [6.266, 2.082, -5.907], [2.085, 6.225, -5.914], [2.086, 2.064, -5.903], [8.351, 6.264, -4.326], [0.0, 2.088, -4.326], [4.176, 6.264, -4.326], [4.176, 2.088, -4.326], [0.0, 0.0, -2.748], [0.0, 4.176, -2.748], [4.176, 0.0, -2.748], [4.176, 4.176, -2.748], [6.264, 8.351, -1.374], [6.264, 4.176, -1.374], [2.088, 0.0, -1.374], [2.088, 4.176, -1.374], [6.264, 6.264, 0.0], [6.264, 2.088, 0.0], [2.088, 6.264, 0.0], [2.088, 2.088, 0.0], [8.351, 6.264, 1.579], [0.0, 2.088, 1.579], [4.176, 6.264, 1.579], [4.176, 2.088, 1.579], [0.0, 0.0, 3.158], [0.0, 4.176, 3.158], [4.176, 0.0, 3.158], [4.176, 4.176, 3.158], [6.264, 8.351, 4.531], [6.264, 4.176, 4.531], [2.088, 0.0, 4.531], [2.088, 4.176, 4.531], [6.315, 6.309, 5.913], [6.294, 2.05, 5.88], [2.14, 6.218, 5.913], [2.118, 2.125, 5.88], [4.201, 2.124, 7.464], [8.377, 2.047, 7.466], [8.407, 6.352, 7.53], [4.232, 6.174, 7.534], [0.63, 0.066, 9.207], [4.803, 4.104, 9.204], [3.456, 8.355, 8.848], [7.627, 4.171, 8.842], [2.838, 2.24, 10.89], [7.013, 1.939, 10.884], [7.009, 6.461, 10.822], [2.838, 6.068, 10.832], [8.912, 4.146, 11.271], [4.738, 0.033, 11.28], [1.017, 8.083, 12.279], [5.19, 4.45, 12.272], [3.135, 4.174, 13.498], [7.306, -0.0, 13.496], [0.41, 5.693, 14.26], [4.594, 6.826, 14.282], [1.571, 1.55, 14.535], [5.757, 2.626, 14.524], [3.032, 4.159, 16.62], [7.198, -0.001, 16.609], [8.205, 3.305, 16.447], [2.146, 7.362, 16.442], [4.045, 0.917, 16.437], [6.37, 5.13, 16.433], [0.375, 5.637, 18.475], [5.823, 2.743, 18.481], [4.596, 6.877, 18.364], [1.63, 1.451, 18.387], [3.097, 4.184, 19.85], [7.287, -0.044, 19.855], [4.568, 1.492, 21.179], [5.573, 5.742, 21.161], [1.683, 6.925, 21.38], [0.544, 2.477, 21.124], [7.353, -0.104, 23.229], [2.999, 4.485, 23.278], [4.154, 7.531, 23.37], [6.347, 3.277, 22.956], [8.081, 4.917, 22.554], [2.267, 1.016, 23.267]]}}, {"contact_face": "(101)", "contact_strains_percent": [4.2, 3.6], "area_angstrom2": 69.7, "formula": "As20Ga32La29Sb16Si14", "electron_barrier_eV": -0.07, "hole_barrier_eV": 0.48, "interface_energy_J_per_m2": -1.52, "rough_electron_barriers_at_the_semiconductors_upper_and_lower_faces_from_the_field_in_its_middle_eV": [-0.32, 0.18], "k_mesh": [4, 4, 1], "largest_force_eV_per_angstrom": 0.045, "relaxation_settled": true, "thickest_mixed_layer_angstrom": 3.6, "contact_atoms": 43, "contact_atoms_over_3.6_angstrom_from_the_semiconductors": 22, "structure_from_the_learned_potential": {"lattice_angstrom": [[-8.351, 0.0, 0.0], [-4.176, -8.351, 0.0], [-2.691, -1.825, 43.39]], "species": ["Si", "Si", "La", "As", "As", "La", "As", "La", "As", "La", "Ga", "Ga", "Ga", "La", "Ga", "Sb", "Sb", "Sb", "Sb", "Ga", "Ga", "Ga", "Ga", "As", "As", "As", "As", "Ga", "Ga", "Ga", "Ga", "Sb", "Sb", "Sb", "Sb", "Ga", "Ga", "Ga", "Ga", "As", "As", "As", "As", "Ga", "Ga", "Ga", "Ga", "Sb", "Sb", "Sb", "Sb", "Ga", "Ga", "Ga", "Ga", "As", "As", "As", "As", "Ga", "Ga", "Ga", "Ga", "Sb", "Sb", "Sb", "Sb", "Ga", "Ga", "Ga", "Ga", "La", "La", "As", "As", "La", "La", "As", "As", "Si", "La", "La", "Si", "Si", "La", "La", "La", "Si", "La", "Si", "La", "Si", "La", "La", "La", "Si", "La", "Si", "La", "Si", "La", "La", "La", "Si", "La", "Si", "La", "Si", "La", "La", "La"], "cartesian_positions_angstrom": [[-1.731, -0.324, -16.868], [-6.721, -3.688, -16.197], [-4.396, -5.921, -15.354], [-10.379, -7.827, -15.236], [-2.2, -3.948, -15.091], [-4.265, -1.82, -15.02], [-6.602, -7.829, -14.618], [-8.472, -1.707, -14.39], [-6.241, -3.821, -13.772], [-8.651, -5.72, -13.652], [-11.158, -7.783, -12.851], [-2.043, -3.208, -12.134], [-6.214, -1.755, -11.99], [-6.141, -8.336, -11.623], [-10.696, -5.724, -11.47], [-4.096, -2.199, -10.423], [-8.296, -2.165, -10.336], [-8.293, -6.237, -10.325], [-4.474, -6.15, -10.092], [-8.339, -8.376, -8.753], [-12.476, -8.348, -8.69], [-8.301, -4.201, -8.661], [-4.233, -4.113, -8.547], [-10.423, -4.158, -7.3], [-6.291, -4.13, -7.198], [-10.403, -8.372, -7.318], [-2.078, -0.028, -7.326], [-10.436, -6.263, -5.93], [-6.264, -6.283, -5.913], [-6.268, -2.047, -5.88], [-2.086, -2.085, -5.911], [-8.351, -6.264, -4.326], [-4.176, -6.264, -4.326], [-4.176, -2.088, -4.326], [-8.351, -2.088, -4.326], [-8.351, -4.176, -2.748], [-4.176, -4.176, -2.748], [-4.176, 0.0, -2.748], [0.0, 0.0, -2.748], [-10.439, -4.176, -1.374], [-6.264, -4.176, -1.374], [-10.439, -8.351, -1.374], [-2.088, 0.0, -1.374], [-10.439, -6.264, -0.0], [-6.264, -6.264, -0.0], [-6.264, -2.088, -0.0], [-2.088, -2.088, -0.0], [-8.351, -6.264, 1.579], [-4.176, -6.264, 1.579], [-4.176, -2.088, 1.579], [-8.351, -2.088, 1.579], [-8.351, -4.176, 3.158], [-4.176, -4.176, 3.158], [-4.176, 0.0, 3.158], [0.0, 0.0, 3.158], [-10.439, -4.176, 4.531], [-6.264, -4.176, 4.531], [-10.439, -8.351, 4.531], [-2.088, 0.0, 4.531], [-10.402, -6.266, 5.91], [-6.177, -6.267, 5.814], [-6.242, -2.047, 5.948], [-2.16, -2.126, 5.922], [-8.212, -6.265, 7.451], [-8.411, -2.064, 7.466], [-4.2, -6.164, 7.554], [-4.193, -2.013, 7.686], [-5.05, -8.279, 8.919], [-7.856, -4.17, 9.103], [-5.157, -4.167, 9.122], [-7.636, -8.204, 9.253], [-10.252, -6.499, 9.984], [-2.006, -2.48, 10.238], [-7.89, -0.588, 10.989], [-3.955, -4.69, 11.275], [-6.73, -3.468, 11.938], [-6.887, -7.543, 12.401], [-8.975, -5.337, 12.774], [-4.855, -1.247, 12.989], [-8.928, -1.319, 13.06], [-11.072, -7.299, 13.45], [-2.758, -3.256, 13.946], [-5.285, -5.342, 14.588], [-4.243, -0.358, 15.111], [-6.574, -2.463, 15.424], [-5.296, -8.397, 15.782], [-8.069, -5.713, 15.767], [-10.382, -7.922, 16.466], [-3.683, -5.238, 17.05], [-9.411, -3.138, 17.274], [-3.725, -1.245, 17.953], [-6.219, -6.887, 18.384], [-7.985, -0.663, 18.888], [-9.412, -6.759, 19.253], [-6.816, -3.93, 19.237], [-4.402, -6.062, 19.928], [-2.552, -3.372, 20.189], [-5.318, -1.302, 20.782], [-6.747, -7.574, 21.369], [-8.532, -4.894, 21.664], [-10.974, -7.021, 22.29], [-5.272, -4.163, 22.323], [-7.983, -1.914, 22.653], [-2.054, -4.091, 23.17], [-3.829, -1.305, 23.637], [-5.241, -7.766, 24.128], [-7.885, -5.686, 24.629], [-6.313, -2.984, 25.162], [-3.938, -5.116, 25.62], [-1.283, -2.432, 25.648], [-10.95, -8.43, 26.202]]}, "structure_relaxed_in_r2scan": {"lattice_angstrom": [[-8.351, 0.0, 0.0], [-4.176, -8.351, 0.0], [-2.685, -1.851, 43.556]], "species": ["Si", "Si", "La", "As", "As", "La", "As", "La", "As", "La", "Ga", "Ga", "Ga", "La", "Ga", "Sb", "Sb", "Sb", "Sb", "Ga", "Ga", "Ga", "Ga", "As", "As", "As", "As", "Ga", "Ga", "Ga", "Ga", "Sb", "Sb", "Sb", "Sb", "Ga", "Ga", "Ga", "Ga", "As", "As", "As", "As", "Ga", "Ga", "Ga", "Ga", "Sb", "Sb", "Sb", "Sb", "Ga", "Ga", "Ga", "Ga", "As", "As", "As", "As", "Ga", "Ga", "Ga", "Ga", "Sb", "Sb", "Sb", "Sb", "Ga", "Ga", "Ga", "Ga", "La", "La", "As", "As", "La", "La", "As", "As", "Si", "La", "La", "Si", "Si", "La", "La", "La", "Si", "La", "Si", "La", "Si", "La", "La", "La", "Si", "La", "Si", "La", "Si", "La", "La", "La", "Si", "La", "Si", "La", "Si", "La", "La", "La"], "cartesian_positions_angstrom": [[-1.734, -0.317, -16.967], [-6.697, -3.7, -16.232], [-4.41, -5.965, -15.36], [-10.395, -7.872, -15.228], [-2.105, -4.05, -15.303], [-4.248, -1.899, -15.142], [-6.666, -7.852, -14.681], [-8.522, -1.731, -14.454], [-6.261, -3.823, -13.78], [-8.652, -5.746, -13.663], [-11.276, -7.741, -12.85], [-2.054, -3.131, -12.126], [-6.258, -1.703, -11.97], [-6.113, -8.29, -11.696], [-10.672, -5.69, -11.462], [-4.107, -2.187, -10.411], [-8.327, -2.175, -10.298], [-8.261, -6.231, -10.331], [-4.464, -6.149, -10.107], [-8.357, -8.366, -8.769], [-12.478, -8.353, -8.685], [-8.285, -4.213, -8.648], [-4.241, -4.113, -8.554], [-10.424, -4.163, -7.308], [-6.287, -4.14, -7.181], [-10.404, -8.363, -7.312], [-2.09, -0.034, -7.327], [-10.436, -6.253, -5.932], [-6.263, -6.3, -5.915], [-6.269, -2.048, -5.881], [-2.086, -2.093, -5.918], [-8.351, -6.264, -4.326], [-4.176, -6.264, -4.326], [-4.176, -2.088, -4.326], [-8.351, -2.088, -4.326], [-8.351, -4.176, -2.748], [-4.176, -4.176, -2.748], [-4.176, 0.0, -2.748], [0.0, 0.0, -2.748], [-10.439, -4.176, -1.374], [-6.264, -4.176, -1.374], [-10.439, -8.351, -1.374], [-2.088, 0.0, -1.374], [-10.439, -6.264, 0.0], [-6.264, -6.264, 0.0], [-6.264, -2.088, 0.0], [-2.088, -2.088, 0.0], [-8.351, -6.264, 1.579], [-4.176, -6.264, 1.579], [-4.176, -2.088, 1.579], [-8.351, -2.088, 1.579], [-8.351, -4.176, 3.158], [-4.176, -4.176, 3.158], [-4.176, 0.0, 3.158], [0.0, 0.0, 3.158], [-10.439, -4.176, 4.531], [-6.264, -4.176, 4.531], [-10.439, -8.351, 4.531], [-2.088, 0.0, 4.531], [-10.397, -6.265, 5.915], [-6.188, -6.271, 5.816], [-6.212, -2.042, 5.948], [-2.138, -2.131, 5.922], [-8.218, -6.253, 7.452], [-8.371, -2.092, 7.442], [-4.197, -6.197, 7.533], [-4.162, -2.022, 7.664], [-5.056, -8.315, 8.87], [-7.831, -4.172, 9.084], [-5.138, -4.191, 9.066], [-7.644, -8.208, 9.264], [-10.239, -6.516, 10.034], [-1.979, -2.51, 10.278], [-7.888, -0.578, 10.972], [-3.951, -4.674, 11.244], [-6.711, -3.449, 11.902], [-6.839, -7.485, 12.398], [-8.976, -5.322, 12.738], [-4.868, -1.208, 12.959], [-8.961, -1.34, 13.022], [-11.092, -7.257, 13.469], [-2.772, -3.217, 13.977], [-5.281, -5.345, 14.477], [-4.24, -0.362, 15.095], [-6.638, -2.434, 15.378], [-5.276, -8.381, 15.736], [-8.079, -5.705, 15.831], [-10.381, -7.894, 16.478], [-3.793, -5.272, 17.059], [-9.478, -3.125, 17.222], [-3.752, -1.212, 17.989], [-6.264, -6.904, 18.373], [-8.026, -0.637, 18.879], [-9.473, -6.803, 19.332], [-6.825, -3.938, 19.257], [-4.399, -6.04, 19.983], [-2.533, -3.449, 20.192], [-5.336, -1.277, 20.825], [-6.716, -7.494, 21.417], [-8.53, -4.886, 21.68], [-10.979, -6.984, 22.375], [-5.338, -4.093, 22.304], [-8.024, -1.916, 22.714], [-2.041, -4.018, 23.203], [-3.824, -1.343, 23.661], [-5.289, -7.798, 24.249], [-7.937, -5.681, 24.687], [-6.321, -2.96, 25.206], [-3.928, -5.105, 25.574], [-1.39, -2.48, 25.819], [-11.064, -8.426, 26.38]]}}], "notes_on_the_results": {"notes": ["in cells 1 and 2 the two interfaces together are rich in the semiconductor's anions, as the search could choose among a face's endings and add atoms; a real contact with fewer to draw on could have another barrier", "at electron barriers under 0.19 eV the Fermi level is inside r²SCAN's own conduction band, whose electrons may hold the barrier up", "in all of its cells the two crystals have mixed, so the interface isn't abrupt: the barrier there is that of the mixed layer found, and not of the contact's own crystal and face, and the interface energy includes the heat of that reaction, as far as this thin cell and short search let it go", "the search could add or remove atoms at the chemical potentials given, as if from a reservoir, and the interface energy includes what that gained; had the two crystals been their only source, with pure elements left over or the alloy's proportions shifted, the same cells would give −1.14 J/m², or less if those elements reacted in turn", "along (001) this ordered alloy is a stack of pure planes, and the search tried only three of each face's four endings, so which parent compound's layer meets the contact, and a surplus of up to a plane, may come from that limit or from only a slight preference"]}, "run_times": ["structure search with the learned potential PET-MAD, 2 runs (111 atoms): 355 to 411 s each on 16 vCPUs (Intel Xeon).", "r²SCAN relaxation of a contact's cell in our DFT code, 2 runs (111 atoms): 218 to 221 s each on 16 vCPUs (AMD EPYC).", "r²SCAN single point of a contact's cell in our DFT code, 2 runs (111 atoms): 232 to 423 s each on 32 vCPUs (Intel Xeon).", "r²SCAN single point of the bulk semiconductor in our DFT code (4 atoms): 6 s on 16 vCPUs (Intel Xeon).", "r²SCAN single points of the bulk references in our DFT code, 6 runs (1 to 16 atoms): 4 to 116 s each on 8 vCPUs (AMD EPYC, Intel Xeon).", "r²SCAN single points of the bulk references in our DFT code (2 atoms): 4 s on 16 vCPUs (AMD EPYC)."]}